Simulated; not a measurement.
{"formula": "Ag2NiO2", "space_group": "C2/m", "property": "magnetic moments under pressure", "method": {"name": "r²SCAN, from cells of slightly less and more volume with the shape and atoms relaxed, at 0 K", "program": "dft", "known_error": "In our tests of r²SCAN on three strongly magnetic metals, the net moment's fall with pressure was within 12% of the measured one in two of them, but three times too small in YFe₂, and in 29 crystals whose d ln m/d ln V was 1 or more, another meta-GGA found no magnetic order in half, and typically differed by a factor of two in the rest."}, "notes": ["The remaining notes are on the crystal's structure and ground state.", "A real form can lie above another if it is made at high pressure or temperature. DFT can also misrank two forms, as r²SCAN puts rutile above anatase, and hcp Co above bcc.", "Without a U, r²SCAN can turn an insulating oxide or halide with moments into a metal.", "r²SCAN can give a metal moments that are too large, or that the real one lacks, and can choose the wrong order."], "caution": "Some of these results are doubtful; see the notes after them.", "values": {"log_moment_slope_with_log_volume": -0.25, "hydrostatic_bulk_modulus_GPa": 145}, "structure": {"cell": {"a": 4.991, "b": 2.917, "c": 8.214, "beta": 93.36}, "sites": [["Ag", "4i", 0.1886, 0, 0.6397], ["Ni", "2a", 0, 0, 0], ["O", "4i", 0.3316, 0, 0.1232]], "relaxed_in": "r²SCAN", "starting_structure": "a measured one from the Crystallography Open Database"}, "ground_state": {"method": "r²SCAN", "program": "dft", "energy_above_hull_meV_per_atom": 34, "magnetic_order": "antiferromagnetic", "kind_of_order_is_decided_in_this_method": false}, "notes_on_the_results": {"notes": ["With 2% less and more volume (steps of 0.02 in ln V), and the shape and atoms relaxed, in the same magnetic order, the pressure changes by +3.02 and −2.76 GPa, which is a bulk modulus of 145 GPa. Each 1% of volume changes a by 0.34%, b by 0.26% and c by 0.38%, and the angles too.", "The integral of the spin density's size, which is 0.23 μB per atom, changes by +0.55% when squeezed and by −0.43% when stretched, so d ln m/d ln V is −0.25.", "Its elastic constants didn't settle whether the structure is mechanically stable, and these results are for it with its symmetry kept.", "The remaining notes are on the crystal's structure and ground state.", "The crystal's relaxation began in space group R-3m with 5 atoms in the primitive cell, and didn't keep that symmetry.", "Another structure of this formula, in space group C2/m too, with much the same sites but 5% larger in volume, lies 25 meV per atom below the crystal.", "The magnetic order is undecided, since the lowest states are too close to rank with confidence.", "The pattern of the opposed spins is in doubt, since the order that was lowest in rougher runs seems to lack a change of structure by which the ground state gained."]}, "run_times": {"this_property": ["r²SCAN relaxation in a fixed cell, 9 runs (10 atoms, 768 k-points, spin-polarised): from 20 s (1 step) to 71 s (4 steps) on 16 vCPUs, summing to 5.3 min."]}}